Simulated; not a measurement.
{"material": "amorphous Mg₀.₇B₀.₃O₀.₉₉N₀.₁₁ on GaN", "family": "amorphous insulators on GaN and silicon carbide", "design": {"channel": "GaN", "host": "Mg", "guest": "B", "share": 0.3, "nitrogen": 0.1}, "what": "one cell of amorphous Mg₀.₇B₀.₃O₀.₉₉N₀.₁₁", "formula": "Mg45B19N7O63", "method": "Quenched from the melt with the learned potential PET-MAD, which also gave the vibrations, and relaxed with its cell in r²SCAN (our DFT code). The gap with vibrations is from one snapshot, so its difference from the gap at rest is noisy. A gap is at Γ. It passes over one filled level for every 20 anions, and up to as many empty ones that are spread over fewer than ten atoms. The optical permittivity is from r²SCAN in VASP.", "check_against_measurements": {"summary": "Barriers for holes were compared with 18 photoemission values from three groups, mostly of simple oxides on GaN. A change of insulator within one group's values was 0.63 eV off, against 1.03 eV for predicting no change, but among the metal oxides alone it was hardly better than predicting no change. Barriers for electrons failed the same check (1.6 eV off, no better than no change), and oxynitrides, the interface's own dipole and the other properties are unchecked.", "properties": {"barrier for holes": {"bar": "missed, with an error in a change of 0.63 eV, where 0.5 was allowed and predicting no change gives 1.03", "least_change_taken_as_resolved": "0.65 eV"}}, "failed": {"barrier for electrons": "an error in a change of 1.63 eV, against a bar of 0.50 and 1.60 for predicting no change"}}, "known_limit": "Against 12 measured cases on GaN and SiC, ten of this method's conduction edges were within about 0.8 eV, as often high as low. MgO's was about 3 eV too low, and that of an oxide of Al and Ti 1.5 eV too high. So a change in the barrier for electrons between insulators was no better than predicting none.", "caveats": ["By our own rule, a cell is partly crystallised if its cations' strongest Bragg peak is over half a perfect crystal's. Glassy ones have 0.15 to 0.4 of it, and some lie between.", "The hybrid's gaps of these glasses can miss those of real films by about 2 eV either way. Silica's is 9.9 eV against a measured 8.9 (Afanas'ev and Stesmans, 2000), and MgO's barriers on GaN are 2.3 eV for holes and 0.1 for electrons, against a measured 1.2 and 2.8 (Supardan and colleagues, 2019)."], "quench_ps": 14.1, "partly_crystallised": false, "density_g_cm3": 2.629, "optical_permittivity_zz": 2.727, "gap_ev": {"r2scan": 3.58, "hse06": 4.537, "dielectric_dependent_pbe0": 6.334, "dielectric_dependent_pbe0_with_vibrations": 6.176}, "cations": {"B": {"anions_around": 2.947, "median_bond_angstrom": 1.382}, "Mg": {"anions_around": 4.689, "median_bond_angstrom": 2.043}}, "largest_force_left_ev_angstrom": 0.033, "structure_from_learned_potential": {"lattice_angstrom": [[11.534, 0.0, 0.0], [0.0, 11.534, 0.0], [0.0, 0.0, 11.534]], "sites_fractional": [["O", 0.2407, 0.3055, 0.3088], ["Mg", 0.3681, 0.6528, 0.9915], ["O", 0.4283, 0.6878, 0.6291], ["O", 0.6497, 0.5837, 0.544], ["Mg", 0.2483, 0.4988, 0.7835], ["O", 0.3506, 0.3599, 0.7725], ["B", 0.5393, 0.479, 0.0611], ["Mg", 0.7458, 0.4053, 0.2494], ["Mg", 0.1532, 0.5735, 0.5577], ["O", 0.3845, 0.6441, 0.299], ["Mg", 0.0132, 0.7885, 0.2182], ["O", 0.9774, 0.3443, 0.8865], ["O", 0.0507, 0.811, 0.7656], ["N", 0.0467, 0.7537, 0.0503], ["Mg", 0.9784, 0.4046, 0.5874], ["O", 0.7535, 0.4848, 0.8348], ["Mg", 0.4642, 0.3308, 0.4505], ["Mg", 0.3799, 0.3812, 0.9465], ["Mg", 0.9259, 0.4903, 0.8255], ["O", 0.8995, 0.4396, 0.1897], ["B", 0.7163, 0.5948, 0.4481], ["O", 0.4644, 0.494, 0.4036], ["B", 0.5749, 0.7542, 0.0898], ["O", 0.252, 0.6694, 0.7346], ["Mg", 0.7699, 0.7147, 0.2793], ["O", 0.0621, 0.9013, 0.3587], ["Mg", 0.1618, 0.4516, 0.3395], ["O", 0.0257, 0.5851, 0.9285], ["B", 0.3735, 0.6986, 0.7354], ["O", 0.2451, 0.7816, 0.985], ["O", 0.5032, 0.0523, 0.1351], ["O", 0.8572, 0.0784, 0.4153], ["B", 0.9031, 0.1785, 0.3688], ["Mg", 0.7798, 0.1014, 0.0092], ["O", 0.6733, 0.8381, 0.3919], ["Mg", 0.1364, 0.7135, 0.8704], ["Mg", 0.4308, 0.8465, 0.5451], ["Mg", 0.2285, 0.0202, 0.7848], ["Mg", 0.1261, 0.0568, 0.2868], ["O", 0.8562, 0.8453, 0.2118], ["B", 0.976, 0.5279, 0.2167], ["Mg", 0.4502, 0.0084, 0.7397], ["O", 0.7383, 0.7143, 0.7383], ["Mg", 0.5394, 0.5717, 0.2533], ["B", 0.6071, 0.018, 0.176], ["Mg", 0.2133, 0.3089, 0.6327], ["O", 0.8641, 0.2885, 0.4042], ["O", 0.2687, 0.5445, 0.4403], ["O", 0.9958, 0.0677, 0.6815], ["O", 0.5414, 0.4443, 0.9488], ["O", 0.8271, 0.9594, 0.9055], ["B", 0.1651, 0.7733, 0.0762], ["O", 0.6083, 0.4303, 0.1472], ["O", 0.46, 0.5573, 0.0964], ["O", 0.3999, 0.2567, 0.0567], ["Mg", 0.1213, 0.4629, 0.0244], ["O", 0.0442, 0.248, 0.5871], ["Mg", 0.4743, 0.1274, 0.9669], ["Mg", 0.2407, 0.9644, 0.0139], ["Mg", 0.9851, 0.2926, 0.1602], ["Mg", 0.7176, 0.6428, 0.8924], ["Mg", 0.9596, 0.6219, 0.4402], ["O", 0.5896, 0.9091, 0.605], ["Mg", 0.7567, 0.5373, 0.6716], ["O", 0.1413, 0.4525, 0.6721], ["O", 0.2009, 0.8071, 0.1843], ["O", 0.7966, 0.3737, 0.5803], ["O", 0.3662, 0.0068, 0.8996], ["Mg", 0.3688, 0.7972, 0.2425], ["O", 0.0912, 0.5098, 0.1925], ["O", 0.1151, 0.0196, 0.9054], ["O", 0.8059, 0.6744, 0.4606], ["B", 0.7712, 0.3171, 0.4798], ["Mg", 0.1776, 0.8178, 0.6506], ["O", 0.505, 0.224, 0.3161], ["N", 0.5358, 0.2437, 0.7792], ["Mg", 0.3061, 0.0802, 0.5481], ["O", 0.6998, 0.549, 0.3402], ["B", 0.3672, 0.5638, 0.3803], ["O", 0.2659, 0.5151, 0.9474], ["Mg", 0.0892, 0.1511, 0.0052], ["O", 0.636, 0.7715, 0.9863], ["O", 0.7096, 0.9953, 0.123], ["N", 0.0819, 0.7414, 0.5152], ["O", 0.1904, 0.1467, 0.6809], ["O", 0.3118, 0.2662, 0.5], ["O", 0.6983, 0.0887, 0.6373], ["O", 0.838, 0.8829, 0.6343], ["Mg", 0.9792, 0.9595, 0.8206], ["O", 0.4266, 0.7217, 0.8379], ["Mg", 0.6638, 0.3436, 0.8863], ["O", 0.5019, 0.0935, 0.5788], ["Mg", 0.4326, 0.06, 0.3135], ["B", 0.2695, 0.2234, 0.3918], ["Mg", 0.6135, 0.2448, 0.6155], ["O", 0.9269, 0.5639, 0.6663], ["O", 0.8549, 0.6913, 0.9859], ["O", 0.4598, 0.7924, 0.0856], ["B", 0.0709, 0.1536, 0.6503], ["O", 0.0441, 0.4846, 0.453], ["N", 0.6539, 0.2875, 0.4485], ["O", 0.6353, 0.193, 0.9882], ["O", 0.1318, 0.3019, 0.0721], ["O", 0.587, 0.9762, 0.8345], ["Mg", 0.667, 0.1266, 0.817], ["B", 0.971, 0.6761, 0.992], ["B", 0.4599, 0.3262, 0.7296], ["O", 0.626, 0.7091, 0.1847], ["Mg", 0.7262, 0.8852, 0.7775], ["O", 0.6142, 0.0061, 0.2999], ["B", 0.5997, 0.0274, 0.599], ["B", 0.6241, 0.2411, 0.3375], ["B", 0.0755, 0.8263, 0.4393], ["O", 0.9405, 0.6314, 0.2675], ["O", 0.9209, 0.1978, 0.0226], ["N", 0.3114, 0.9321, 0.6502], ["Mg", 0.4916, 0.8636, 0.9233], ["B", 0.5743, 0.8963, 0.3585], ["Mg", 0.263, 0.2325, 0.153], ["N", 0.2701, 0.1014, 0.3755], ["Mg", 0.7125, 0.7905, 0.5608], ["N", 0.4543, 0.8854, 0.371], ["Mg", 0.7861, 0.9669, 0.3023], ["Mg", 0.8593, 0.0388, 0.5831], ["Mg", 0.5587, 0.2542, 0.1339], ["O", 0.1872, 0.0762, 0.1288], ["B", 0.9022, 0.26, 0.9147], ["Mg", 0.4921, 0.5436, 0.5681], ["O", 0.9875, 0.1731, 0.2849], ["Mg", 0.7978, 0.8504, 0.0444], ["Mg", 0.917, 0.7376, 0.6847], ["O", 0.4929, 0.3825, 0.6241], ["O", 0.6962, 0.2379, 0.2434], ["O", 0.807, 0.225, 0.8524]]}, "structure_after_r2scan": {"lattice_angstrom": [[11.544, -0.136, 0.191], [-0.136, 11.206, -0.019], [0.191, -0.019, 11.75]], "sites_fractional": [["O", 0.2329, 0.302, 0.3005], ["Mg", 0.3895, 0.6923, 0.969], ["O", 0.4188, 0.6933, 0.6088], ["O", 0.6536, 0.5931, 0.5558], ["Mg", 0.2561, 0.4992, 0.789], ["O", 0.3837, 0.3915, 0.8113], ["B", 0.5703, 0.4907, 0.0637], ["Mg", 0.7358, 0.4092, 0.2481], ["Mg", 0.1414, 0.5732, 0.5739], ["O", 0.3762, 0.627, 0.2842], ["Mg", 0.0168, 0.781, 0.2177], ["O", 0.9987, 0.2839, 0.8541], ["O", 0.0454, 0.7993, 0.775], ["N", 0.0625, 0.7266, 0.0549], ["Mg", 0.9449, 0.3817, 0.5513], ["O", 0.8063, 0.4516, 0.8176], ["Mg", 0.4585, 0.3266, 0.4528], ["Mg", 0.3748, 0.4333, 0.9779], ["Mg", 0.9767, 0.4537, 0.7939], ["O", 0.8967, 0.4362, 0.1977], ["B", 0.7187, 0.6045, 0.4569], ["O", 0.4603, 0.5003, 0.4112], ["B", 0.5877, 0.7506, 0.0821], ["O", 0.2445, 0.6669, 0.7213], ["Mg", 0.7732, 0.7073, 0.2806], ["O", 0.0585, 0.8972, 0.3517], ["Mg", 0.1663, 0.4563, 0.341], ["O", 0.0255, 0.5684, 0.9192], ["B", 0.3621, 0.7065, 0.713], ["O", 0.2491, 0.8056, 0.9798], ["O", 0.4943, 0.0452, 0.1548], ["O", 0.8587, 0.0744, 0.4309], ["B", 0.9011, 0.1742, 0.3748], ["Mg", 0.7699, 0.0861, 0.9988], ["O", 0.6668, 0.8358, 0.4045], ["Mg", 0.1457, 0.7082, 0.8741], ["Mg", 0.4149, 0.8522, 0.5316], ["Mg", 0.2456, 0.0408, 0.7805], ["Mg", 0.1233, 0.0572, 0.2797], ["O", 0.8585, 0.8472, 0.2154], ["B", 0.9736, 0.5256, 0.2294], ["Mg", 0.4527, 0.9155, 0.7642], ["O", 0.752, 0.6849, 0.7634], ["Mg", 0.5407, 0.5754, 0.2687], ["B", 0.6022, 0.0073, 0.1809], ["Mg", 0.1798, 0.3149, 0.6031], ["O", 0.8589, 0.2879, 0.409], ["O", 0.2639, 0.5529, 0.4475], ["O", 0.9934, 0.0527, 0.6847], ["O", 0.6462, 0.468, 0.9778], ["O", 0.8405, 0.939, 0.9226], ["B", 0.175, 0.775, 0.0732], ["O", 0.5868, 0.441, 0.17], ["O", 0.4728, 0.5551, 0.0457], ["O", 0.3971, 0.2829, 0.0517], ["Mg", 0.1266, 0.4968, 0.0407], ["O", 0.0238, 0.2373, 0.5859], ["Mg", 0.4571, 0.1972, 0.9154], ["Mg", 0.2406, 0.9849, 0.0061], ["Mg", 0.9807, 0.2877, 0.1557], ["Mg", 0.7481, 0.5973, 0.91], ["Mg", 0.9591, 0.618, 0.4587], ["O", 0.5608, 0.9163, 0.6052], ["Mg", 0.7683, 0.5297, 0.6774], ["O", 0.1366, 0.4474, 0.6946], ["O", 0.2081, 0.8076, 0.1803], ["O", 0.7714, 0.3639, 0.5772], ["O", 0.3765, 0.0367, 0.9001], ["Mg", 0.3725, 0.7914, 0.2328], ["O", 0.0899, 0.5121, 0.2061], ["O", 0.1243, 0.0323, 0.896], ["O", 0.8083, 0.6865, 0.4631], ["B", 0.7555, 0.3134, 0.4717], ["Mg", 0.1641, 0.8266, 0.6544], ["O", 0.4942, 0.2227, 0.3118], ["N", 0.5569, 0.2687, 0.7787], ["Mg", 0.3085, 0.0872, 0.5513], ["O", 0.6971, 0.5541, 0.3519], ["B", 0.3617, 0.5641, 0.3829], ["O", 0.2613, 0.5562, 0.9463], ["Mg", 0.0886, 0.1797, 0.9751], ["O", 0.6566, 0.7531, 0.9852], ["O", 0.6791, 0.9727, 0.099], ["N", 0.0832, 0.7483, 0.517], ["O", 0.1825, 0.1554, 0.6733], ["O", 0.2978, 0.2758, 0.4893], ["O", 0.6807, 0.0947, 0.629], ["O", 0.8166, 0.8774, 0.6542], ["Mg", 0.9863, 0.9541, 0.8307], ["O", 0.4189, 0.7415, 0.8076], ["Mg", 0.6928, 0.3366, 0.8809], ["O", 0.4919, 0.1128, 0.5584], ["Mg", 0.42, 0.056, 0.3159], ["B", 0.2603, 0.2217, 0.3856], ["Mg", 0.6113, 0.258, 0.6104], ["O", 0.9351, 0.5615, 0.6326], ["O", 0.8646, 0.6699, 0.0108], ["O", 0.4765, 0.8016, 0.0792], ["B", 0.0621, 0.1464, 0.6519], ["O", 0.0494, 0.4732, 0.4563], ["N", 0.6427, 0.291, 0.4347], ["O", 0.6129, 0.1712, 0.9827], ["O", 0.1288, 0.3246, 0.0615], ["O", 0.5967, 0.959, 0.8398], ["Mg", 0.656, 0.1168, 0.8013], ["B", 0.979, 0.6565, 0.9947], ["B", 0.4737, 0.3489, 0.7408], ["O", 0.6272, 0.7066, 0.1834], ["Mg", 0.7255, 0.8484, 0.8231], ["O", 0.63, 0.9972, 0.2951], ["B", 0.5769, 0.0383, 0.5933], ["B", 0.6129, 0.2403, 0.3272], ["B", 0.0761, 0.8285, 0.4365], ["O", 0.9382, 0.6291, 0.2829], ["O", 0.9118, 0.1949, 0.0201], ["N", 0.3081, 0.9322, 0.6539], ["Mg", 0.5274, 0.972, 0.994], ["B", 0.5751, 0.8935, 0.3586], ["Mg", 0.2536, 0.2473, 0.1417], ["N", 0.26, 0.096, 0.3794], ["Mg", 0.6952, 0.7946, 0.5725], ["N", 0.4546, 0.8809, 0.3632], ["Mg", 0.7937, 0.9542, 0.328], ["Mg", 0.847, 0.0365, 0.6002], ["Mg", 0.5433, 0.2401, 0.1315], ["O", 0.1768, 0.0916, 0.121], ["B", 0.9043, 0.2308, 0.9027], ["Mg", 0.4934, 0.5489, 0.5669], ["O", 0.9798, 0.1701, 0.286], ["Mg", 0.8034, 0.8333, 0.0553], ["Mg", 0.91, 0.7343, 0.6918], ["O", 0.479, 0.3876, 0.6258], ["O", 0.6864, 0.2365, 0.2331], ["O", 0.8033, 0.1944, 0.8523]]}, "run_times": ["r²SCAN and HSE06 on the channel's crystal in our DFT code (4 atoms): 11 s on 16 vCPUs (Intel Xeon).", "melt, quench and vibrations of the glass with PET-MAD, 6 runs (134 atoms): 1,848 to 1,910 s each on 4 vCPUs (AMD EPYC).", "r²SCAN relaxation of the glass in our DFT code, 6 runs (134 atoms): 339 to 821 s each on 16 vCPUs (Intel Xeon).", "levels of the glass in our DFT code, once with HSE06 and twice with dielectric-dependent PBE0, 6 runs (134 atoms): 324 to 904 s each on 16 vCPUs (AMD EPYC, Intel Xeon).", "melt and quench of the insulator on the channel with PET-MAD, 10 runs (317 atoms): 910 to 1,846 s each on 16 vCPUs (AMD EPYC, Intel Xeon).", "r²SCAN relaxation of the stack in our DFT code, 10 runs (407 atoms): 368 to 1,564 s each on 16 vCPUs (Intel Xeon)."]}